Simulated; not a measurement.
{"formula": "Hf4Ni2Ga5", "space_group": "P2/m", "property": "electric field gradients and quadrupole couplings", "method": {"name": "r²SCAN", "program": "our DFT code", "known_error": "In our tests on 74 crystals, 83 quadrupole couplings of various elements lay typically 10% from the measured ones, and within 25% four times in five, though small ones can be far off."}, "notes": ["The gradients are for atoms at rest. Vzz is the tensor's principal value of largest size. A coupling is the size of eQVzz/h, for the isotope's tabulated quadrupole moment Q (Stone, IAEA, INDC(NDS)-0833, 2021). A site's number counts its element's sites in the structure's order.", "Spin–orbit coupling is left out, which can move the gradients at and beside Hf. In our tests it moved some heavy elements' by next to nothing, and Bi's in Bi₂Se₃ by over half.", "The gradient at Ni is less sure than the known error says. In our repeats of gradients over 0.3 × 10²¹ V/m² that passed our other checks, our DFT code's and VASP's sizes differed by over a quarter at 17 of 48 sites of Ni and 12 of 44 of Ir, against 4% of all others."], "caution": "Some of these results are doubtful; see the notes after them.", "values": {"sites": {"Hf1": {"Vzz_1e21_V_per_m2": 13.6, "asymmetry": 0.33, "isotope": "177Hf", "quadrupole_coupling_size_MHz": 1105, "highest_NQR_line_MHz": 234}, "Hf2": {"Vzz_1e21_V_per_m2": -8.98, "asymmetry": 0.93, "isotope": "177Hf", "quadrupole_coupling_size_MHz": 732, "highest_NQR_line_MHz": 142}, "Ni": {"Vzz_1e21_V_per_m2": 5.47, "asymmetry": 0.67, "isotope": "61Ni", "quadrupole_coupling_size_MHz": 21.4, "highest_NQR_line_MHz": 11.5}, "Ga1": {"Vzz_1e21_V_per_m2": -9.5, "asymmetry": 0.27, "Vzz_axis": "at 62° to its shortest bond (to Ga)", "isotope": "69Ga", "quadrupole_coupling_size_MHz": 39.3, "highest_NQR_line_MHz": 19.9}, "Ga2": {"Vzz_1e21_V_per_m2": -6.55, "asymmetry": 0.07, "Vzz_axis": "at 18° to its shortest bond (to Ni)", "isotope": "69Ga", "quadrupole_coupling_size_MHz": 27.1, "highest_NQR_line_MHz": 13.5}, "Ga3": {"Vzz_1e21_V_per_m2": -5.74, "asymmetry": 0.28, "Vzz_axis": "at 20° to its shortest bond (to Ni)", "isotope": "69Ga", "quadrupole_coupling_size_MHz": 23.7, "highest_NQR_line_MHz": 12.0}}}, "structure": {"cell": {"a": 6.757, "b": 3.218, "c": 8.519, "beta": 94.09}, "sites": [["Hf", "2m", 0.2612, 0, 0.5586], ["Hf", "2m", 0.3239, 0, 0.132], ["Ni", "2n", 0.428, 0.5, 0.3629], ["Ga", "1b", 0, 0.5, 0], ["Ga", "2n", 0.0511, 0.5, 0.3135], ["Ga", "2n", 0.3257, 0.5, 0.8457]], "relaxed_in": "r²SCAN", "starting_structure": "a guess, made by putting other elements into a structure that a learned potential had relaxed, and scaling its cell"}, "ground_state": {"method": "r²SCAN", "program": "our DFT code", "energy_above_hull_meV_per_atom": 108, "magnetic_order": "none"}, "notes_on_the_results": {"notes": ["By Löwdin's projections, Ga1's p orbital along the axis of Vzz holds 0.89 electrons, and the two across it 0.68 each on average; Ga2's p orbital along the axis of Vzz holds 0.90 electrons, and the two across it 0.74 each on average; Ga3's p orbital along the axis of Vzz holds 0.88 electrons, and the two across it 0.75 each on average. These counts move charge from anions to cations, so they compare only between sites with like neighbours, and to about 0.03 electron. In our tests such counts followed large changes of a gradient, but not always those of about 10%.", "At Hf1, Hf2 and Ni, a coarser mesh of k-points may change the gradient by up to a quarter, or by 0.04 × 10²¹ V/m² where it is small.", "Where the asymmetry is near 1, Vzz's sign and axis say little."]}, "run_times": {"this_property": ["Our DFT code, r²SCAN single point with electric field gradients, 2 runs (11 atoms): 15 s (480 k-points) and 38 s (960 k-points) on 16 vCPUs.", "Our DFT code, r²SCAN single point (11 atoms, 480 k-points): 19 s on 16 vCPUs (AMD EPYC).", "Together these used 19 vCPU-minutes."]}}